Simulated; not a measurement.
{"material": "amorphous Al₆₄Zr₂₇Si₉ oxide", "family": "amorphous high-κ oxides", "design": {"base": "Al", "second": "Si", "second_percent": 9, "third": "Zr", "third_percent": 27, "fourth": null, "fourth_percent": 0, "nitrogen": 0}, "nominal_atomic_percent": {"Al": 23.88, "O": 62.69, "Si": 3.36, "Zr": 10.07}, "method": "One cell of this glass, which learned potentials quenched from the melt and DFT then relaxed. One cell's values scatter about the glass's. Springs kept the hot anions from pairing. So fast a quench leaves more disorder than a real glass has, and the composition may really crystallise or unmix. VASP then calculated the cells in r²SCAN+rVV10 at one k-point, without spin. A cell counts as relaxed if no force is over 0.15 eV/Å. A learned potential proposes how the ions follow a strain or a field, and directions in which it slides are pinned. That can leave one cell's modulus a fifth too high. The moduli are Voigt's averages, an upper bound. Neighbours are counted within 1.32 times the cation's usual distance to its three nearest anions, and their means are over the cations. The mean bond length averages each kind of bond's median. The formation energy is from the elements' crystals and molecules, whose runs had their own cutoff and k-meshes, with no correction. The electrons' responses are plain r²SCAN's. The spectrum is of independent electrons on a finer mesh, with the empty bands raised by HSE06's shift. Tauc's line is fitted where α is 30,000 to 200,000 per cm, and no gap is given where it ends well below the cells' lowest transitions. The index is at 633 nm, from ε∞ in a finite field, with that spectrum's dispersion.", "check_against_measurements": {"summary": "Against measurements on dense films and bulk glasses of oxides and oxynitrides, this method's mean error, and its root-mean-square error in a change, were: density 1% low and 5% (45 cases); Young's modulus 18% low and 21% (29 cases); index 1% high and 3% (34 cases); dielectric constant κ 3% low and 37% (76 cases); Tauc gap 13% low and 23% (31 cases, and 1 with no value). Over amorphous materials of all sorts, they were 1% high and 2% for 50 bond lengths, and 1% high and 13% for 53 coordination numbers. No formation energy or thermal conductivity was compared.", "properties": {"density": {"bar": "met", "least_change_taken_as_resolved": "12%"}, "Young's modulus": {"bar": "missed, with an error in a change of 21% (23% among films), against a bar of 11% and 64% for predicting no change", "least_change_taken_as_resolved": "26%"}, "refractive index": {"bar": "missed, with an error in a change of 4.1% among films, against a bar of 3.5% and 19% for predicting no change", "least_change_taken_as_resolved": "7%"}, "dielectric constant κ": {"bar": "missed, with an error in a change of 37% (45% among films), against a bar of 15% and 90% for predicting no change", "least_change_taken_as_resolved": "57%"}, "Tauc gap": {"bar": "missed, with an error in a change of 23%, against a bar of 9% and 39% for predicting no change", "least_change_taken_as_resolved": "26%"}, "mean bond length": {"bar": "missed, with an error in a change of 2.7% among films, against a bar of 2% and 22% for predicting no change", "least_change_taken_as_resolved": "4%"}, "mean coordination number": {"bar": "missed, with an error in a change of 13% (15% among films), against a bar of 10% and 69% for predicting no change", "least_change_taken_as_resolved": "17%"}}}, "atoms_in_the_cell": {"Al": 24, "O": 62, "Si": 3, "Zr": 10}, "density_g_per_cm3": 3.969, "youngs_modulus_gpa": 160.039, "mean_coordination": 5.081, "mean_bond_length_angstrom": 1.912, "formation_energy_ev_per_atom": -3.315, "static_dielectric_constant": 12.921, "refractive_index": 1.845, "tauc_gap_ev": 5.601, "bulk_modulus_gpa": 125.977, "shear_modulus_gpa": 62.114, "electronic_dielectric_constant": 3.332, "hse06_gap_between_levels_at_gamma_ev": 5.242, "failures": [], "structure_from_the_learned_potential": {"cubic_cell_side_angstrom": 10.355, "positions_angstrom": {"Al": [[3.194, 7.115, 1.741], [9.982, 9.248, 2.496], [10.002, 8.819, 5.37], [7.597, 0.571, 2.145], [5.907, 2.429, 6.904], [8.658, 8.918, 8.924], [8.952, 4.022, 0.712], [7.735, 1.114, 5.11], [1.736, 4.768, 10.12], [4.791, 5.76, 9.957], [5.021, 7.329, 4.684], [1.22, 9.117, 10.247], [3.078, 2.006, 8.766], [8.757, 5.9, 5.874], [0.777, 7.211, 7.894], [6.116, 9.215, 6.616], [2.461, 3.061, 2.447], [1.075, 4.027, 7.053], [0.361, 1.605, 1.273], [8.474, 2.457, 9.0], [3.692, 4.446, 7.749], [7.602, 8.4, 4.062], [8.843, 3.446, 5.298], [9.221, 5.615, 8.875]], "O": [[4.201, 1.328, 9.997], [5.458, 4.176, 2.916], [3.577, 7.801, 5.882], [0.977, 7.677, 6.197], [4.996, 4.068, 10.268], [7.517, 2.686, 6.132], [2.997, 0.317, 5.376], [9.374, 0.482, 2.003], [10.098, 9.974, 9.077], [2.932, 4.183, 3.714], [0.562, 9.551, 3.983], [1.319, 2.549, 6.086], [9.344, 4.636, 2.406], [2.021, 3.468, 8.633], [1.515, 0.426, 0.6], [4.276, 9.848, 2.914], [0.882, 6.282, 3.704], [1.195, 1.913, 2.9], [7.949, 5.792, 7.453], [1.832, 8.382, 8.665], [7.817, 6.371, 1.163], [2.518, 4.958, 6.492], [7.355, 3.612, 1.432], [4.87, 2.808, 5.106], [0.337, 10.185, 6.498], [6.645, 1.119, 0.772], [4.258, 2.678, 7.648], [4.694, 9.639, 7.744], [1.758, 3.319, 0.883], [7.588, 9.133, 10.264], [6.79, 1.334, 3.553], [6.066, 7.341, 6.537], [6.08, 6.697, 9.166], [8.396, 9.826, 4.944], [3.228, 5.557, 9.16], [0.083, 8.357, 1.015], [9.77, 1.951, 7.923], [5.798, 9.02, 4.843], [6.843, 1.866, 8.545], [1.971, 0.728, 8.212], [8.317, 4.166, 9.325], [7.925, 4.876, 4.691], [9.103, 7.83, 3.065], [3.916, 1.989, 2.361], [5.07, 9.266, 0.309], [7.121, 9.284, 2.509], [5.423, 4.868, 7.477], [9.965, 4.562, 6.051], [8.733, 7.555, 5.502], [3.547, 7.216, 3.454], [9.512, 7.421, 8.688], [9.36, 1.917, 4.656], [2.635, 8.586, 0.944], [6.097, 0.726, 6.091], [9.489, 2.373, 0.238], [7.399, 9.484, 7.83], [0.538, 5.474, 8.124], [4.627, 5.559, 4.993], [1.948, 5.999, 1.183], [10.211, 5.247, 0.091], [6.463, 7.015, 3.478], [4.779, 6.664, 1.102]], "Si": [[4.499, 4.14, 4.252], [6.344, 6.184, 7.636], [0.346, 0.648, 7.933]], "Zr": [[0.983, 1.187, 4.798], [4.827, 0.695, 4.342], [6.075, 0.055, 9.349], [6.497, 7.915, 1.171], [3.571, 0.009, 1.192], [2.852, 9.293, 6.92], [5.529, 2.804, 1.199], [2.389, 6.298, 4.912], [7.307, 5.186, 2.783], [10.31, 6.396, 1.96]]}}, "structure_relaxed_by_dft": {"cubic_cell_side_angstrom": 10.332, "positions_angstrom": {"Al": [[3.189, 7.09, 1.741], [9.959, 9.224, 2.487], [9.974, 8.799, 5.361], [7.584, 0.577, 2.137], [5.883, 2.438, 6.877], [8.646, 8.9, 8.907], [8.926, 4.013, 0.713], [7.713, 1.117, 5.097], [1.738, 4.749, 10.099], [4.775, 5.757, 9.93], [5.01, 7.313, 4.676], [1.216, 9.098, 10.219], [3.071, 2.003, 8.758], [8.75, 5.887, 5.854], [0.778, 7.183, 7.88], [6.113, 9.197, 6.594], [2.453, 3.057, 2.443], [1.069, 4.013, 7.033], [0.369, 1.614, 1.265], [8.445, 2.457, 8.981], [3.683, 4.43, 7.738], [7.586, 8.382, 4.053], [8.821, 3.438, 5.269], [9.192, 5.605, 8.863]], "O": [[4.193, 1.326, 9.983], [5.442, 4.161, 2.908], [3.567, 7.782, 5.871], [0.967, 7.658, 6.187], [4.951, 4.063, 10.241], [7.501, 2.683, 6.117], [2.998, 0.315, 5.371], [9.358, 0.483, 1.996], [10.079, 9.959, 9.061], [2.926, 4.176, 3.71], [0.567, 9.517, 3.972], [1.32, 2.531, 6.085], [9.318, 4.614, 2.407], [2.023, 3.469, 8.618], [1.515, 0.421, 0.6], [4.257, 9.806, 2.909], [0.86, 6.269, 3.706], [1.191, 1.909, 2.896], [7.94, 5.783, 7.435], [1.824, 8.365, 8.645], [7.801, 6.339, 1.132], [2.516, 4.94, 6.477], [7.328, 3.603, 1.418], [4.867, 2.807, 5.11], [0.33, 10.164, 6.484], [6.624, 1.116, 0.772], [4.244, 2.667, 7.635], [4.688, 9.612, 7.725], [1.747, 3.291, 0.874], [7.582, 9.125, 10.245], [6.775, 1.341, 3.541], [6.051, 7.328, 6.514], [6.065, 6.693, 9.14], [8.379, 9.808, 4.932], [3.212, 5.569, 9.13], [0.09, 8.334, 1.01], [9.747, 1.964, 7.907], [5.783, 9.005, 4.826], [6.817, 1.869, 8.527], [1.97, 0.729, 8.195], [8.282, 4.164, 9.308], [7.894, 4.871, 4.685], [9.073, 7.808, 3.047], [3.905, 1.979, 2.371], [5.067, 9.235, 0.305], [7.104, 9.271, 2.505], [5.417, 4.848, 7.458], [9.953, 4.548, 6.013], [8.706, 7.54, 5.484], [3.537, 7.193, 3.449], [9.498, 7.405, 8.682], [9.338, 1.91, 4.629], [2.637, 8.55, 0.925], [6.078, 0.726, 6.076], [9.462, 2.366, 0.235], [7.392, 9.459, 7.806], [0.518, 5.452, 8.089], [4.628, 5.551, 4.993], [1.951, 5.965, 1.191], [10.197, 5.222, 0.085], [6.447, 7.0, 3.466], [4.776, 6.642, 1.107]], "Si": [[4.493, 4.136, 4.251], [6.335, 6.17, 7.614], [0.347, 0.658, 7.916]], "Zr": [[0.986, 1.177, 4.785], [4.807, 0.697, 4.328], [6.063, 0.053, 9.318], [6.489, 7.9, 1.167], [3.563, 10.329, 1.191], [2.85, 9.269, 6.918], [5.506, 2.792, 1.191], [2.377, 6.283, 4.907], [7.286, 5.173, 2.774], [10.29, 6.377, 1.952]]}}, "run_times": ["melt and quench on the learned potential PET-MAD-S 1.6 (with VASP's single points, to correct its pressure), 6 runs (99 to 102 atoms): 3,055 to 7,072 s each on 4 vCPUs (AMD EPYC, Intel Xeon).", "r²SCAN+rVV10 relaxation in VASP, 6 runs (99 to 102 atoms): 198 to 632 s each on 16 vCPUs (AMD EPYC, Intel Xeon).", "r²SCAN response to a field in VASP, 4 runs (99 to 102 atoms): 612 to 1,615 s each on 16 vCPUs (AMD EPYC, Intel Xeon).", "r²SCAN+rVV10 force constants in VASP, 4 runs (99 to 102 atoms): 602 to 703 s each on 16 vCPUs (AMD EPYC).", "r²SCAN+rVV10 elastic constants in VASP, 6 runs (99 to 102 atoms): 716 to 1,384 s each on 16 vCPUs (AMD EPYC).", "HSE06 levels in VASP, 4 runs (99 to 102 atoms): 139 to 316 s each on 16 vCPUs (AMD EPYC).", "r²SCAN optical spectrum in VASP, 4 runs (99 to 102 atoms): 495 to 837 s each on 16 vCPUs (AMD EPYC)."]}